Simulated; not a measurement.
{"formula": "Ag2Te4O11", "space_group": "P-1", "property": "elastic stiffness", "method": {"name": "r²SCAN, from the stresses under strains of about 1% with the atoms relaxed, at 0 K", "program": "dft", "known_error": "In our tests of r²SCAN on semiconductors and insulators without moments, the bulk modulus was typically 6% from the measured one (167 crystals), and the shear modulus 4%, mostly too high (57)."}, "notes": ["The constants are the independent ones, in Voigt's notation, with x along a and y in the plane of a and b.", "The first three moduli are a polycrystal's, as Hill's means of Reuss's and Voigt's bounds, and they give the sound speeds and the Debye temperature. The hydrostatic bulk modulus is a single crystal's, in the limit of zero pressure. The minimum conductivity is Cahill's estimate of what vibrations alone would carry in the same solid fully disordered, at high temperature, and isn't the crystal's.", "An elastically stable crystal can still have unstable vibrations.", "The values leave out spin–orbit coupling.", "The remaining notes are on the crystal's structure and ground state.", "r²SCAN puts Cu's and Ag's filled d levels too high, so such a compound's gap is typically 0.8 to 1.5 eV too narrow, and can close."], "caution": "Some of these results are doubtful; see the notes after them.", "structure": {"cell": {"a": 7.303, "b": 7.401, "c": 9.671, "alpha": 95.39, "beta": 93.33, "gamma": 119.51}, "sites": [["Ag", "2i", 0.0106, 0.3239, 0.1489], ["Ag", "2i", 0.2302, 0.2207, 0.4883], ["Te", "2i", -0.0041, 0.181, 0.8285], ["Te", "2i", 0.2247, 0.7145, 0.4985], ["Te", "2i", 0.4862, 0.6876, 0.8102], ["Te", "2i", 0.4892, 0.1921, 0.8135], ["O", "2i", 0.0592, 0.8013, 0.3625], ["O", "2i", 0.079, 0.4402, 0.3991], ["O", "2i", 0.2048, 0.1067, 0.7412], ["O", "2i", 0.2151, 0.5031, 0.8612], ["O", "2i", 0.2324, 0.1339, 0.235], ["O", "2i", 0.2297, 0.7325, 0.123], ["O", "2i", 0.3866, 0.8908, 0.7995], ["O", "2i", 0.3923, 0.1825, 0.9971], ["O", "2i", 0.3938, 0.5932, 0.6152], ["O", "2i", 0.4109, 0.5079, 0.1687], ["O", "2i", 0.4656, 0.8118, 0.3811]], "relaxed_in": "r²SCAN", "starting_structure": "a calculated one from the Materials Project"}, "values": {"bulk_modulus_GPa": 92.4, "shear_modulus_GPa": 40.3, "young_modulus_GPa": 106, "poisson_ratio": 0.31, "elastically_stable": true, "elastic_constants_GPa": {"C11": 226, "C12": 76.7, "C13": 34.8, "C22": 205, "C23": 31.5, "C33": 146, "C44": 28.1, "C55": 22.8, "C66": 66.0, "C14": -1.4, "C15": -8.0, "C16": 0.2, "C24": 6.5, "C25": -2.0, "C26": -15.1, "C34": -6.4, "C35": 9.4, "C36": 0.4, "C45": -15.1, "C46": 3.3, "C56": 1.2}, "density_g_per_cm3": 6.66, "hydrostatic_bulk_modulus_GPa": 89.0, "bulk_modulus_bounds_GPa": [89.0, 95.9], "shear_modulus_bounds_GPa": [28.4, 52.3], "universal_anisotropy_index": 4.3, "bulk_over_shear_modulus": 2.29, "young_moduli_along_x_y_z_GPa": [185, 169, 134], "linear_compressibilities_along_x_y_z_per_TPa": [2.45, 3.13, 5.66], "longitudinal_sound_speed_km_per_s": 4.68, "transverse_sound_speed_km_per_s": 2.46, "mean_sound_speed_km_per_s": 2.75, "debye_temperature_K": 346, "minimum_lattice_thermal_conductivity_W_per_m_K": 0.96}, "ground_state": {"method": "r²SCAN", "program": "dft", "energy_above_hull_meV_per_atom": 0, "magnetic_order": "none"}, "notes_on_the_results": {"notes": ["The crystal is so anisotropic that its polycrystal's shear modulus, and what follows from that, is only a rough guide."]}, "run_times": {"this_property": ["r²SCAN relaxation in a fixed cell for the elastic constants, 13 runs (34 atoms, 48 k-points): from 2.2 min (8 steps) to 6.8 min (7 steps) on 4 vCPUs, summing to 55 min."]}}